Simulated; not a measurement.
{"fragment": "Al(CH3)3", "formula": "AlC3H9", "covered_by": "(Cp)*, 6 in the cell, or 3.7 a nm²", "abbreviations": {"Cp": "cyclopentadienyl, C5H5"}, "face": "NiAl(110)", "about": "Part of a network of reactions for the thermal atomic layer deposition of NiAl on itself. The slab was cut from the crystal at rev-vdW-DF2's lattice (a = 2.881 Å), and is 6.2 Å thick, with its lowest 50% of atoms held and Al and Ni outermost. In rev-vdW-DF2 it had the lowest surface energy of 8 endings of 5 low-index faces that aren't polar, each in its smallest cell, at chemical potentials midway between those of the film's equilibria with its two neighbouring solids. In rev-vdW-DF2's tests of this slab with Cl, CO and an adatom, a finer k-mesh than the energies' moved an energy of adsorption by up to 0.02 eV (1.2%), a wider cell (where the site was the same) by 0.01 eV (1.1%), and more held layers by 0.04 eV (2.9%), where the percentages are of those energies' mean size.", "method": "Plane-wave PAW DFT in our DFT code. rev-vdW-DF2 made the structures and vibrations, from starts that learned potentials proposed, and r²SCAN+rVV10, optB88-vdW and RPBE are single points on those structures. optB88-vdW is close kin to rev-vdW-DF2, so their agreement shows little. RPBE has no dispersion, so it binds large fragments too weakly, to the slab and to each other. A star marks what is adsorbed. Energies are electronic, with no zero-point energy unless they say so. PET-MAD ran with D3 dispersion. The slab is Al56Ni56, with its lowest 56 atoms held, in a cell of 1.64 nm² by 27.5 Å, with a dipole correction. Its k-mesh is 2×2 shifted for structures and 3×3 for energies, which are extrapolated from a Gaussian smearing of 0.2 eV. Each energy had a search for lower electronic states. rev-vdW-DF2's also tested for a magnet, and the other methods have spin only where it found one. In a bond or a structure the slab's atoms are marked (s) and the layer's (l), and z is from the slab's highest atom under the layer alone. Atoms count as bonded within 1.22 times the sum of their covalent radii plus 0.1 Å, and hollows of different stacking aren't told apart. Wavenumbers are with the slab held still, so by the reduced mass the stretch of a bond to one of its atoms is too low, by up to about half where that atom is much the lighter. The layer is held still too, so the stretch of a heavy atom's bond to one of its light atoms can be several times too low. The layer's copies are spectators, and whatever the equation names is added to them. Every structure has that same count, which stay whole on the slab but are arranged anew, and its energy is taken against the layer alone, as its own search arranged it, which needn't be the lowest way. What is added can squeeze the spectators into the rest of a small cell, which can cost more than on a wide face at this coverage. Only a metal atom that is added, bare or in a complex, may bond to spectators, and not if one of its ligands is their like. Any other bond to one counts as another species, and so as another step. Whether such a layer would form, or last at a process's temperature, isn't tested here.", "the_layer_alone_in_rev-vdW-DF2": {"copies_by_their_bonds": {"C to 1 Al (×2); C to 1 Ni": 3, "C to 1 Al; C to 1 Ni": 2, "C to 1 Al (×2); C to 1 Al and 1 Ni": 1}}, "known_errors": ["Against 9 binding energies of H, O and small molecules on Ru, Rh and Ir, derived from measurements, the mean absolute error was 0.33 eV (29% of the mean size) in rev-vdW-DF2, 0.49 (43%) in r²SCAN+rVV10, 0.33 (29%) in optB88-vdW and 0.29 (25%) in RPBE. In rev-vdW-DF2, all of them were too strong. RPBE's error is mostly that of NH₃ and two alkanes, which it binds too weakly or not at all. In rev-vdW-DF2, 7 differences between them of over 0.2 eV (0.61 on average) were 25% off, and 100% had the right sign. So rev-vdW-DF2 missed our pass mark (0.2 eV and 25%, with differences under 50% off and 85% right in sign). Trends between faces are barely tested. No measured case had a halogen, a precursor or a large ligand, or was on Mo or a compound.", "In all 26 whole reactions that were checked against tabulated enthalpies (of metal halides, carbonyls and RuO₄), all four methods put the way from the gaseous precursor to the film too far uphill, by a mean 1.6 to 1.9 eV a molecule (47% to 57% of the mean size). Their spread doesn't show this error, and how it's shared among the steps is unknown.", "That check is of clean faces. Among spectators only two values were checked, water's binding among O on Ru and CO's barrier to burning among O on Rh (with 0.44 of a layer, against the measured 0.5), and the mean absolute error was 0.18 eV (20% of the mean size) in rev-vdW-DF2, 0.33 (37%) in r²SCAN+rVV10, 0.18 (21%) in optB88-vdW and 0.27 (30%) in RPBE. These are too few for a pass.", "A lower arrangement may exist. A fragment that is no step's reactant has seldom had such a start.", "Of 161 random states and tops on covered faces, a search twice as long from another seed found one lower by over 0.1 eV for 29 (18%), by 1.12 eV at most, and only a higher one for 25. It found one for 1 of the 2 that had none.", "In 14 random cases with no spin in the narrower cells, VASP's r²SCAN+rVV10 gave the saddles' heights over their two ends within 0.008 eV of this program's on average (1.0% of their mean size), and 0.04 eV at worst."], "search": "The learned potential PET-MAD relaxed 56 starts, and then 48 changes to the lowest. The starts brought the free molecule down onto the layer or into a hole in it, or took its poses from the clean face, so a lower form may lie behind a barrier. Some were set aside, as a spectator rose out of contact with the slab (14 starts); it broke up (3 starts); a spectator broke up (1 start); two spectators came within bonding distance (1 start). Another learned potential relaxed the lowest again. DFT relaxed 4 of the proposed structures.", "reaction": "Al(CH3)3(g) → Al(CH3)3*", "its_energy_eV": {"covered": {"rev-vdW-DF2": -0.68, "r²SCAN+rVV10": -0.76, "optB88-vdW": -0.83, "RPBE": 0.13, "range": "0.96 eV, 160% of their mean size (0.15 eV without RPBE)", "signs": "differ, but only by RPBE's"}, "clean": {"rev-vdW-DF2": -0.91, "r²SCAN+rVV10": -1.08, "optB88-vdW": -0.93, "RPBE": 0.05}}, "rise_from_the_clean_face_eV": {"rev-vdW-DF2": 0.22, "r²SCAN+rVV10": 0.33, "optB88-vdW": 0.1, "RPBE": 0.08, "range": "0.25 eV, 137% of their mean size (0.23 eV without RPBE)", "signs": "agree"}, "in_rev-vdW-DF2": {"bonded": "it lies clear of the slab; Al to a spectator's C", "bonded_on_the_clean_face": "Al to 2 Al and 2 Ni; C to 1 Al", "bonds_to_the_slab_Å": "none, and the nearest contact is 4.87 Å", "own_bonds_Å": {"Al1–C2": 1.98, "Al1–C6": 1.98, "Al1–C10": 1.98}, "bader_charge_e": -0.01, "bader_charges_e": {"Al1": 2.26, "C2": -0.69, "C6": -0.68, "C10": -0.69}, "work_function_eV": {"the_layer_alone": 3.99, "with_it": 4.4}, "wavenumbers_cm-1": "29 41 53 95 111 115 127 132 154 170 178 187 501 556 566 570 620 625 680 717 725 1171 1173 1178 1397 1399 1402 1406 1409 1413 2909 2910 2916 2973 2976 2977 2984 2985 2993", "to_the_nearest_spectators_Å": ["Al1–C(l) 2.48", "H5–H(l) 2.36", "H12–H(l) 2.43"], "structure_Å": "Al1 0.00 0.00 5.17; C2 -1.57 1.13 5.58; H3 -2.52 0.71 5.21; H4 -1.67 1.25 6.67; H5 -1.47 2.15 5.17; C6 -0.17 -1.97 5.31; H7 -1.19 -2.33 5.06; H8 0.04 -2.30 6.34; H9 0.54 -2.51 4.66; C10 1.80 0.78 5.46; H11 2.58 0.31 4.83; H12 1.82 1.86 5.28; H13 2.11 0.63 6.51; C(l) 0.16 0.00 2.69; H(l) -3.31 2.72 3.81; H(l) 3.66 2.26 3.72"}, "notes": ["Some of the clean face's values are from a cell of another width.", "Al(CH3)3* is bound differently on the clean face (Al to 2 Al and 2 Ni; C to 1 Al), so the two faces' values are of unlike states."], "doubts": ["Some of these results are doubtful; see the notes after them."], "notes_on_the_results": {"doubts": ["On PET-MAD 8 of 56 starts of Al(CH3)3* broke up, so it may split where it reaches the slab, as most of those starts put it in a ready hole in the layer. Its state is only the lowest that stayed whole."]}, "run_times": ["a search for a fragment's layers with the learned potential PET-MAD (212 atoms): 7,617 s on 16 vCPUs (AMD EPYC).", "anneals by molecular dynamics, and relaxations with a learned potential, and not DFT (172 atoms): 111 s on one shared H100.", "relaxations with a learned potential, and not DFT, 2 runs (172 to 185 atoms): 2 s each on one shared H100.", "rev-vdW-DF2 relaxation of a slab in our DFT code, 8 runs (172 to 185 atoms): 369 to 2,199 s each on 16 vCPUs (AMD EPYC, Intel Xeon).", "rev-vdW-DF2 single point on a slab in our DFT code, with a search for lower electronic states, 4 runs (172 to 185 atoms): 61 to 575 s each on 16 vCPUs (AMD EPYC, Intel Xeon).", "a search for a fragment's poses with the learned potential PET-MAD (125 atoms): 1,481 s on 16 vCPUs (Intel Xeon).", "a search for a fragment's poses among spectators with the learned potential PET-MAD (185 atoms): 3,626 s on 16 vCPUs (Intel Xeon).", "a run of our DFT code that needed more memory, 2 runs (172 to 185 atoms): 538 to 1,799 s each on 16 vCPUs (AMD EPYC, Intel Xeon).", "rev-vdW-DF2 single point on a slab in our DFT code, with a search for lower electronic states, 2 runs (172 to 185 atoms): 262 to 760 s each on 32 vCPUs (AMD EPYC, Intel Xeon).", "r²SCAN+rVV10 single point on a slab in our DFT code, with a search for lower electronic states, 4 runs (172 to 185 atoms): 272 to 625 s each on 16 vCPUs (AMD EPYC, Intel Xeon).", "optB88-vdW single point on a slab in our DFT code, with a search for lower electronic states, 4 runs (172 to 185 atoms): 95 to 361 s each on 16 vCPUs (AMD EPYC, Intel Xeon).", "RPBE single point on a slab in our DFT code, with a search for lower electronic states, 4 runs (172 to 185 atoms): 63 to 443 s each on 16 vCPUs (AMD EPYC, Intel Xeon).", "rev-vdW-DF2 force constants of an adsorbate by finite differences in our DFT code, 3 runs (185 atoms): 703 to 3,336 s each on 16 vCPUs (AMD EPYC, Intel Xeon).", "rev-vdW-DF2 relaxation with a molecule's height held in our DFT code, with the learned potential PET-MAD choosing the steps, 2 runs (185 atoms): 488 to 791 s each on 16 vCPUs (Intel Xeon)."]}